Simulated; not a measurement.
{"formula": "Ge(SO4)2", "space_group": "C2/m", "property": "effective masses", "method": {"name": "r²SCAN+rVV10 without spin–orbit coupling or phonons, as the bare bands' conductivity masses, averaged over each edge's carriers at 300 K", "program": "The DFT code and BoltzTraP2 26.3.1", "known_error": "We have no test on bands as narrow as its holes', whose masses depend strongly on the functional, and whose real carriers often hop as small polarons, while in our tests the electrons' masses of 12 semiconductors were 8% off HSE06's."}, "notes": ["A carrier's mass is the harmonic mean over directions.", "The distance to the next band is the least at one k-point, among the states within 0.1 eV of the edge.", "Coordinates of k are in the reciprocal axes of the conventional cell.", "The remaining notes are on the crystal's structure and ground state.", "The gap in r²SCAN+rVV10 is typically 20 to 30% too narrow, by our tests."], "caution": "Some of these results are doubtful; see the notes after them.", "structure": {"cell": {"a": 9.197, "b": 6.678, "c": 4.444, "beta": 97.74}, "sites": [["Ge", "2a", 0, 0, 0], ["S", "4i", 0.1951, 0, 0.6543], ["O", "4i", 0.1628, 0, 0.3153], ["O", "4i", 0.3483, 0, 0.7441], ["O", "8j", 0.1105, 0.1731, 0.7811]], "relaxed_in": "r²SCAN+rVV10", "starting_structure": "a calculated one from the Alexandria database"}, "values": {"electron_mass_mₑ": 0.87, "electron_masses_by_direction_mₑ": {"at 18° from c": 0.53, "at 18° from the normal to the bc plane": 1.1, "along b": 1.6}, "electron_density_of_states_mass_mₑ": 0.94, "effective_density_of_conduction_states_at_300_K_per_cm3": 2.3e+19, "conduction_bottom_at": "Γ", "distance_to_the_next_conduction_band_eV": 3.79, "hole_mass_mₑ": 7.2, "hole_masses_by_direction_mₑ": {"at 2° from the normal to the ab plane": 4.5, "at 2° from a": 8.2, "along b": 15}, "hole_density_of_states_mass_mₑ": 10, "effective_density_of_valence_states_at_300_K_per_cm3": 8.1e+20, "valence_top_at": "zone-boundary point k = (0, 0, 0.5)", "distance_to_the_next_valence_band_eV": 0.0}, "ground_state": {"method": "r²SCAN+rVV10", "program": "dft", "energy_above_hull_meV_per_atom": 91, "magnetic_order": "none"}, "notes_on_the_results": {"notes": ["HSE06 puts the valence top near k = (0, 0.25, 0.5), so the holes' masses may differ from these.", "The remaining notes are on the crystal's structure and ground state.", "Started from a learned potential's guess instead, DFT relaxes the crystal into another form, with space group C2/m and 12.98 Å³ per atom, which is 3 meV per atom lower.", "The crystal lies 91 meV per atom above another structure of this formula, one from our own calculations in space group P-3, whose strongest bonds, judged by their lengths, form layers."]}, "run_times": {"this_property": ["r²SCAN+rVV10 single point with band energies, 5 runs (11 atoms, 64 k-points): from 6 s (bands at 116 k-points) to 9 s (bands at 298 k-points) on 16 vCPUs (AMD EPYC), summing to 36 s.", "r²SCAN+rVV10 single point with band energies (11 atoms, 64 k-points, bands at 1 k-point): 3 s on 4 vCPUs (AMD EPYC).", "BoltzTraP2, band interpolation and Boltzmann transport (11 atoms, 5 bands, 638 irreducible k-points): 11 s on 4 vCPUs (Intel Xeon).", "Together these used 11 vCPU-minutes."]}}